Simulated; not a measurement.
{"formula": "Hf2RhSi2", "space_group": "P4/mbm", "property": "plasma frequency and Fermi velocity", "method": {"name": "r²SCAN", "program": "The DFT code and BoltzTraP2 26.3.1", "known_error": "In our tests on 28 metals, its plasma frequencies missed the measured ones by 13% in the median and were mostly too high, most of all in the magnets Fe and FeSn, at 1.7 and 2.6 times the measured."}, "notes": ["BoltzTraP2 interpolated the bands from 135 irreducible k-points. The sums over the Fermi surface are at 300 K, without spin–orbit coupling. The plasma frequency is Drude's, unscreened. All electrons are taken to have one mean free path λ, which isn't calculated. Correlations that make electrons heavier are left out."], "values": {"plasma_frequency_eV": 2.35, "rms_fermi_velocity_1e5_m_per_s": 2.68, "resistivity_times_mean_free_path_1e-16_ohm_m2": 27.8, "lowest_plasma_frequency_eV": 1.61, "highest_plasma_frequency_eV": 3.38, "resistivity_times_mean_free_path_along_best_axis_1e-16_ohm_m2": 14.9, "resistivity_times_mean_free_path_along_worst_axis_1e-16_ohm_m2": 48.6}, "structure": {"cell": {"a": 6.253, "c": 4.131}, "sites": [["Hf", "4g", 0.1687, 0.6687, 0], ["Rh", "2b", 0, 0, 0.5], ["Si", "4h", 0.364, 0.864, 0.5]], "relaxed_in": "r²SCAN", "starting_structure": "a calculated one from the Alexandria database"}, "ground_state": {"method": "r²SCAN", "program": "dft", "energy_above_hull_meV_per_atom": 6, "magnetic_order": "none"}, "notes_on_the_results": {"notes": ["The plasma frequency is 1.61 eV in the ab plane and 3.38 along c, with a root mean square of 2.35. On their own k-mesh, these sums have 0.48 states per eV and atom at the Fermi level.", "The resistivity times λ is 48.6 × 10⁻¹⁶ Ω m² in the ab plane and 14.9 along c, with a harmonic mean of 27.8."]}, "run_times": {"this_property": ["r²SCAN single point with band energies (10 atoms, 300 k-points, bands at 60 k-points): 14 s on 4 vCPUs (AMD EPYC).", "r²SCAN single point with band energies, 2 runs (10 atoms, 300 k-points): 13 s (bands at 320 k-points) and 14 s (bands at 135 k-points) on 16 vCPUs (AMD EPYC).", "BoltzTraP2, band interpolation and Boltzmann transport, 2 runs (10 atoms, 6 bands): 4 s (60 irreducible k-points) and 4 s (135 irreducible k-points) on 4 vCPUs (AMD EPYC).", "Together these used 8.7 vCPU-minutes."]}}